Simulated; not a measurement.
{"series": "Decomposition of Si's compounds in the gas", "what_changes": "the groups on it", "about": "These values are gathered from the members' own records, and the series may have further members that aren't given here. A pair of members is compared in the methods that have both. The methods disagree on it if two put it in opposite orders, each by more than any stated margin, and it's otherwise too close to tell if one is within that margin. Signs are counted likewise. A percentage is null where the mean size is within the margin. Agreement between methods doesn't show that they're right.", "quantities": [{"quantity": "log10 of the forward rate per second of the first step of decomposition, or of a ceiling on it, at 300 °C", "methods_and_checks": ["Single points in Gaussian bases in the DFT code, on PBE0-D3(BJ) structures, for the single steps that a search with the learned potential OrbMol-v2 found likeliest. Saddles have transition-state theory's rates, and bonds that break without one a ceiling, from rejoining at every collision. The rates are for 10 Pa of the vapour in 100 Pa of N2, and are forward ones alone, so less is lost where the products rejoin. Surfaces, chains and routes of several steps aren't counted, and can be far faster. Against 5 measured rates of silanes' and aluminium alkyls' eliminations at high pressure, the rates were off by a mean factor of 18.1 in ωB97M-V, 19.8 in PBE0-D3(BJ) and 86.0 in r²SCAN-D4. As free-energy barriers, in ωB97M-V, 8 differences between them of over 0.2 eV (0.68 on average) were 29% off, and 100% had the right sign. So ωB97M-V missed our pass mark (tenfold, with differences under 50% off and 85% right in sign). No transition metal's rate was checked, nor the slowing at low pressure."], "members": [{"member": "Si(CH3)3(N(C(CH3)(NCH(CH3)2))(CH(CH3)2))", "note": "In ωB97M-V at 300 °C the fastest is Si(CH3)3(N(C(CH3)(NCH(CH3)2))(CH(CH3)2)) → Si(CH3)3(N(C(CH3)(N))(CH(CH3)2)) + CH3CHCH3, which has only a ceiling. It's for single molecules, with no oligomer counted. Its own record has doubts.", "ωB97M-V": -7.7, "PBE0-D3(BJ)": -6.2, "r²SCAN-D4": -4.0, "ωB97M(2)": -8.3}, {"member": "Si(CH3)3(N(C(CH3)(NCH3))(CH3))", "note": "In ωB97M-V at 300 °C the fastest is Si(CH3)3(N(C(CH3)(NCH3))(CH3)) → Si(CH3)3(N(C(CH3)(N))(CH3)) + CH3, which has only a ceiling. It's for single molecules, with no oligomer counted. Its own record has doubts.", "ωB97M-V": -10.4, "PBE0-D3(BJ)": -9.6, "r²SCAN-D4": -7.1, "ωB97M(2)": -10.8, "CCSD(T)": -9.9}, {"member": "Si(CH3)3(N(CH3)2)", "note": "In ωB97M-V at 300 °C the fastest is Si(CH3)3(N(CH3)2) → Si(CH3)3(NCH3) + CH3, which has only a ceiling. It's for single molecules, with no oligomer counted. Its own record has doubts.", "ωB97M-V": -12.3, "PBE0-D3(BJ)": -11.4, "r²SCAN-D4": -8.8, "ωB97M(2)": -12.9, "CCSD(T)": -12.3}, {"member": "Si(CH3)3(OC(CF3)(CHC(CF3)(O)))", "note": "In ωB97M-V at 300 °C the fastest is Si(CH3)3(OC(CF3)(CHC(CF3)(O))) → Si(CH3)2(OC(CF3)(CHC(CF3)(O))) + CH3, which has only a ceiling. It's for single molecules, with no oligomer counted. Its own record has doubts.", "ωB97M-V": 3.5, "PBE0-D3(BJ)": 4.9, "r²SCAN-D4": 6.2, "ωB97M(2)": 3.0, "CCSD(T)": 3.9}, {"member": "Si(CH3)3(OC(CH3)(CHC(CH3)(O)))", "note": "In ωB97M-V at 300 °C the fastest is Si(CH3)3(OC(CH3)(CHC(CH3)(O))) → Si(CH3)3(OC(CH3)(CHCO)) + CH3, which has only a ceiling. It's for single molecules, with no oligomer counted. Its own record has doubts.", "ωB97M-V": -13.1, "PBE0-D3(BJ)": -12.3, "r²SCAN-D4": -10.4, "ωB97M(2)": -13.2, "CCSD(T)": -12.7}, {"member": "Si(CH3)3(OCH(CH2N(CH3)2)(CH3))", "note": "In ωB97M-V at 300 °C the fastest is Si(CH3)3(OCH(CH2N(CH3)2)(CH3)) → Si(CH3)3(OCHCH3) + CH3N(CH2)CH3, which has only a ceiling. It's for single molecules, with no oligomer counted. Its own record has doubts.", "ωB97M-V": -7.6, "PBE0-D3(BJ)": -5.9, "r²SCAN-D4": -4.2, "ωB97M(2)": -8.1}, {"member": "Si(CH3)3(OH)", "note": "In ωB97M-V at 300 °C the fastest is Si(CH3)3(OH) → Si(CH3)2(O) + CH4, which has the rate of its saddle. It's for single molecules, with no oligomer counted. Its own record has doubts.", "ωB97M-V": -11.0, "PBE0-D3(BJ)": -10.1, "r²SCAN-D4": -9.4, "ωB97M(2)": -11.1, "CCSD(T)": -11.4}, {"member": "Si2Cl6", "note": "In ωB97M-V at 300 °C the fastest is Si2Cl6 → SiCl4 + SiCl2, which has the rate of its saddle. It's for single molecules, with no oligomer counted.", "ωB97M-V": -3.5, "PBE0-D3(BJ)": -3.9, "r²SCAN-D4": -4.0, "ωB97M(2)": -4.4, "CCSD(T)": -4.8}, {"member": "Si2H6", "note": "In ωB97M-V at 300 °C the fastest is Si2H6 → SiH4 + SiH2, which has only a ceiling. It's for single molecules, with no oligomer counted. Its own record has doubts.", "ωB97M-V": -3.8, "PBE0-D3(BJ)": -5.4, "r²SCAN-D4": -5.5, "ωB97M(2)": -4.1, "CCSD(T)": -4.1}, {"member": "Si3H8", "note": "In ωB97M-V at 300 °C the fastest is Si3H8 → SiH3SiH + SiH4, which has only a ceiling. It's for single molecules, with no oligomer counted. Its own record has doubts.", "ωB97M-V": -2.3, "PBE0-D3(BJ)": -4.2, "r²SCAN-D4": -4.2, "ωB97M(2)": -2.7, "CCSD(T)": -2.7}, {"member": "SiBr(CH3)3", "note": "In ωB97M-V at 300 °C the fastest is SiBr(CH3)3 → Si(CH2)(CH3)2 + HBr, which has the rate of its saddle. It's for single molecules, with no oligomer counted. Its own record has doubts.", "ωB97M-V": -13.9, "PBE0-D3(BJ)": -12.6, "r²SCAN-D4": -12.0, "ωB97M(2)": -14.1, "CCSD(T)": -13.8}, {"member": "SiBr2", "note": "In ωB97M-V at 300 °C the fastest is SiBr2 → SiBr + Br, which has only a ceiling. It's for single molecules, with no oligomer counted.", "ωB97M-V": -22.6, "PBE0-D3(BJ)": -22.6, "r²SCAN-D4": -22.8, "ωB97M(2)": -23.0, "CCSD(T)": -22.2}, {"member": "SiBr2(CH3)2", "note": "In ωB97M-V at 300 °C the fastest is SiBr2(CH3)2 → SiBr(CH2)(CH3) + HBr, which has the rate of its saddle. It's for single molecules, with no oligomer counted. Its own record has doubts.", "ωB97M-V": -15.0, "PBE0-D3(BJ)": -13.4, "r²SCAN-D4": -12.5, "ωB97M(2)": -15.2, "CCSD(T)": -14.8}, {"member": "SiBr2Cl2", "note": "In ωB97M-V at 300 °C the fastest is SiBr2Cl2 → SiBrCl2 + Br, which has only a ceiling. It's for single molecules, with no oligomer counted.", "ωB97M-V": -17.7, "PBE0-D3(BJ)": -17.1, "r²SCAN-D4": -16.8, "ωB97M(2)": -18.3, "CCSD(T)": -18.0}, {"member": "SiBr2I2", "note": "In ωB97M-V at 300 °C the fastest is SiBr2I2 → SiBr2I + I, which has only a ceiling. It's for single molecules, with no oligomer counted. Its own record has doubts.", "ωB97M-V": -9.4, "PBE0-D3(BJ)": -9.3, "r²SCAN-D4": -8.5, "ωB97M(2)": -10.3, "CCSD(T)": -10.0}, {"member": "SiBr3CH3", "note": "In ωB97M-V at 300 °C the fastest is SiBr3CH3 → SiBr2CH2 + HBr, which has the rate of its saddle. It's for single molecules, with no oligomer counted.", "ωB97M-V": -16.0, "PBE0-D3(BJ)": -14.1, "r²SCAN-D4": -12.6, "ωB97M(2)": -16.1, "CCSD(T)": -15.6}, {"member": "SiBr3Cl", "note": "In ωB97M-V at 300 °C the fastest is SiBr3Cl → SiBr2Cl + Br, which has only a ceiling. It's for single molecules, with no oligomer counted.", "ωB97M-V": -17.1, "PBE0-D3(BJ)": -16.6, "r²SCAN-D4": -16.3, "ωB97M(2)": -17.8, "CCSD(T)": -17.5}, {"member": "SiBr3I", "note": "In ωB97M-V at 300 °C the fastest is SiBr3I → SiBr3 + I, which has only a ceiling. It's for single molecules, with no oligomer counted.", "ωB97M-V": -9.9, "PBE0-D3(BJ)": -9.8, "r²SCAN-D4": -9.0, "ωB97M(2)": -10.8, "CCSD(T)": -10.5}, {"member": "SiBr3N(CH3)2", "note": "In ωB97M-V at 300 °C the fastest is SiBr3N(CH3)2 → SiBr3NCH3 + CH3, which has only a ceiling. It's for single molecules, with no oligomer counted.", "ωB97M-V": -13.8, "PBE0-D3(BJ)": -12.7, "r²SCAN-D4": -10.0, "ωB97M(2)": -14.4, "CCSD(T)": -13.9}, {"member": "SiBr4", "note": "In ωB97M-V at 300 °C the fastest is SiBr4 → SiBr3 + Br, which has only a ceiling. It's for single molecules, with no oligomer counted.", "ωB97M-V": -16.6, "PBE0-D3(BJ)": -16.0, "r²SCAN-D4": -15.8, "ωB97M(2)": -17.3, "CCSD(T)": -17.0}, {"member": "SiBrCl3", "note": "In ωB97M-V at 300 °C the fastest is SiBrCl3 → SiCl3 + Br, which has only a ceiling. It's for single molecules, with no oligomer counted.", "ωB97M-V": -18.3, "PBE0-D3(BJ)": -17.6, "r²SCAN-D4": -17.4, "ωB97M(2)": -18.8, "CCSD(T)": -18.5}, {"member": "SiBrI3", "note": "In ωB97M-V at 300 °C the fastest is SiBrI3 → SiBrI2 + I, which has only a ceiling. It's for single molecules, with no oligomer counted.", "ωB97M-V": -8.9, "PBE0-D3(BJ)": -8.9, "r²SCAN-D4": -8.0, "ωB97M(2)": -9.8, "CCSD(T)": -9.5}, {"member": "SiCl(CH3)3", "note": "In ωB97M-V at 300 °C the fastest is SiCl(CH3)3 → Si(CH2)(CH3)2 + HCl, which has the rate of its saddle. It's for single molecules, with no oligomer counted. Its own record has doubts.", "ωB97M-V": -14.5, "PBE0-D3(BJ)": -13.3, "r²SCAN-D4": -12.8, "ωB97M(2)": -14.8, "CCSD(T)": -14.8}, {"member": "SiCl2", "note": "In ωB97M-V at 300 °C the fastest is SiCl2 → SiCl + Cl, which has only a ceiling. It's for single molecules, with no oligomer counted.", "ωB97M-V": -30.2, "PBE0-D3(BJ)": -29.0, "r²SCAN-D4": -29.2, "ωB97M(2)": -29.5, "CCSD(T)": -28.6}, {"member": "SiCl2(CH3)2", "note": "In ωB97M-V at 300 °C the fastest is SiCl2(CH3)2 → SiCl(CH2)(CH3) + HCl, which has the rate of its saddle. It's for single molecules, with no oligomer counted. Its own record has doubts.", "ωB97M-V": -15.8, "PBE0-D3(BJ)": -14.6, "r²SCAN-D4": -13.7, "ωB97M(2)": -16.2, "CCSD(T)": -16.0}, {"member": "SiCl2F2", "note": "In ωB97M-V at 300 °C the fastest is SiCl2F2 → SiClF2 + Cl, which has only a ceiling. It's for single molecules, with no oligomer counted.", "ωB97M-V": -27.7, "PBE0-D3(BJ)": -26.1, "r²SCAN-D4": -26.1, "ωB97M(2)": -27.1, "CCSD(T)": -26.9}, {"member": "SiCl2I2", "note": "In ωB97M-V at 300 °C the fastest is SiCl2I2 → SiCl2I + I, which has only a ceiling. It's for single molecules, with no oligomer counted. Its own record has doubts.", "ωB97M-V": -10.3, "PBE0-D3(BJ)": -10.2, "r²SCAN-D4": -9.4, "ωB97M(2)": -11.2, "CCSD(T)": -10.8}, {"member": "SiCl3CH2CHCH2", "note": "In ωB97M-V at 300 °C the fastest is SiCl3CH2CHCH2 → CH2CHCH2 + SiCl3, which has only a ceiling. It's for single molecules, with no oligomer counted. Its own record has doubts.", "ωB97M-V": -11.0, "PBE0-D3(BJ)": -8.8, "r²SCAN-D4": -6.8, "ωB97M(2)": -11.3, "CCSD(T)": -10.7}, {"member": "SiCl3CH3", "note": "In ωB97M-V at 300 °C the fastest is SiCl3CH3 → SiCl2CH2 + HCl, which has the rate of its saddle. It's for single molecules, with no oligomer counted.", "ωB97M-V": -17.5, "PBE0-D3(BJ)": -15.9, "r²SCAN-D4": -14.3, "ωB97M(2)": -17.7, "CCSD(T)": -17.1}, {"member": "SiCl3F", "note": "In ωB97M-V at 300 °C the fastest is SiCl3F → SiCl2F + Cl, which has only a ceiling. It's for single molecules, with no oligomer counted.", "ωB97M-V": -26.5, "PBE0-D3(BJ)": -24.9, "r²SCAN-D4": -24.9, "ωB97M(2)": -26.1, "CCSD(T)": -25.7}, {"member": "SiCl3I", "note": "In ωB97M-V at 300 °C the fastest is SiCl3I → SiCl3 + I, which has only a ceiling. It's for single molecules, with no oligomer counted.", "ωB97M-V": -11.4, "PBE0-D3(BJ)": -11.2, "r²SCAN-D4": -10.5, "ωB97M(2)": -12.1, "CCSD(T)": -11.8}, {"member": "SiCl3N(C(CH3)(NCH(CH3)2))(CH(CH3)2)", "note": "In ωB97M-V at 300 °C the fastest is SiCl3N(C(CH3)(NCH(CH3)2))(CH(CH3)2) → CH3CH(CH3)NC(CH3)NC(CH3)CH3 + SiHCl3, which has the rate of its saddle. It's for single molecules, with no oligomer counted. Its own record has doubts.", "ωB97M-V": -7.6, "PBE0-D3(BJ)": -6.5, "r²SCAN-D4": -4.9, "ωB97M(2)": -7.9, "CCSD(T)": -8.0}, {"member": "SiCl3N(C(CH3)(NCH3))(CH3)", "note": "In ωB97M-V at 300 °C the fastest is SiCl3N(C(CH3)(NCH3))(CH3) → CH3NC(CH3)NCH2 + SiHCl3, which has the rate of its saddle. It's for single molecules, with no oligomer counted. Its own record has doubts.", "ωB97M-V": -11.0, "PBE0-D3(BJ)": -10.2, "r²SCAN-D4": -8.8, "ωB97M(2)": -11.1, "CCSD(T)": -10.9}, {"member": "SiCl3N(CH3)2", "note": "In ωB97M-V at 300 °C the fastest is SiCl3N(CH3)2 → SiCl3NCH3 + CH3, which has only a ceiling. It's for single molecules, with no oligomer counted.", "ωB97M-V": -14.0, "PBE0-D3(BJ)": -13.0, "r²SCAN-D4": -10.3, "ωB97M(2)": -14.7, "CCSD(T)": -14.0}, {"member": "SiCl3OC(CH3)(CHC(CH3)(O))", "note": "In ωB97M-V at 300 °C the fastest is SiCl3OC(CH3)(CHC(CH3)(O)) → CH3C(O)CHCCH2 + SiCl3OH, which has the rate of its saddle. It's for single molecules, with no oligomer counted. Its own record has doubts.", "ωB97M-V": -13.1, "PBE0-D3(BJ)": -13.2, "r²SCAN-D4": -11.5, "ωB97M(2)": -13.1, "CCSD(T)": -12.8}, {"member": "SiCl3OCH(CH2N(CH3)2)(CH3)", "note": "In ωB97M-V at 300 °C the fastest is SiCl3OCH(CH2N(CH3)2)(CH3) → CH3CHCHN(CH3)CH3 + SiCl3OH, which has the rate of its saddle. It's for single molecules, with no oligomer counted. Its own record has doubts.", "ωB97M-V": -6.7, "PBE0-D3(BJ)": -6.1, "r²SCAN-D4": -4.7, "ωB97M(2)": -6.9, "CCSD(T)": -7.4}, {"member": "SiCl3OCH(CH3)2", "note": "In ωB97M-V at 300 °C the fastest is SiCl3OCH(CH3)2 → CH3CHCH2 + SiCl3OH, which has the rate of its saddle. It's for single molecules, with no oligomer counted.", "ωB97M-V": -6.4, "PBE0-D3(BJ)": -6.0, "r²SCAN-D4": -4.7, "ωB97M(2)": -6.8, "CCSD(T)": -7.3}, {"member": "SiCl3OCH3", "note": "In ωB97M-V at 300 °C the fastest is SiCl3OCH3 → SiHCl3 + HCHO, which has the rate of its saddle. It's for single molecules, with no oligomer counted.", "ωB97M-V": -18.2, "PBE0-D3(BJ)": -17.1, "r²SCAN-D4": -15.6, "ωB97M(2)": -18.6, "CCSD(T)": -18.6}, {"member": "SiCl3OH", "note": "In ωB97M-V at 300 °C the fastest is SiCl3OH → SiCl2O + HCl, which has the rate of its saddle. It's for single molecules, with no oligomer counted.", "ωB97M-V": -10.1, "PBE0-D3(BJ)": -10.0, "r²SCAN-D4": -9.3, "ωB97M(2)": -9.8, "CCSD(T)": -10.1}, {"member": "SiCl4", "note": "In ωB97M-V at 300 °C the fastest is SiCl4 → SiCl3 + Cl, which has only a ceiling. It's for single molecules, with no oligomer counted.", "ωB97M-V": -25.2, "PBE0-D3(BJ)": -23.6, "r²SCAN-D4": -23.5, "ωB97M(2)": -24.9, "CCSD(T)": -24.4}, {"member": "SiClF3", "note": "In ωB97M-V at 300 °C the fastest is SiClF3 → SiF3 + Cl, which has only a ceiling. It's for single molecules, with no oligomer counted.", "ωB97M-V": -28.8, "PBE0-D3(BJ)": -27.2, "r²SCAN-D4": -27.3, "ωB97M(2)": -28.1, "CCSD(T)": -28.0}, {"member": "SiClI3", "note": "In ωB97M-V at 300 °C the fastest is SiClI3 → SiClI2 + I, which has only a ceiling. It's for single molecules, with no oligomer counted. Its own record has doubts.", "ωB97M-V": -9.3, "PBE0-D3(BJ)": -9.3, "r²SCAN-D4": -8.4, "ωB97M(2)": -10.3, "CCSD(T)": -9.9}, {"member": "SiF(CH3)3", "note": "In ωB97M-V at 300 °C the fastest is SiF(CH3)3 → Si(CH2)(CH3)2 + HF, which has the rate of its saddle. It's for single molecules, with no oligomer counted. Its own record has doubts.", "ωB97M-V": -17.1, "PBE0-D3(BJ)": -15.9, "r²SCAN-D4": -14.6, "ωB97M(2)": -17.4, "CCSD(T)": -17.1}, {"member": "SiF2", "note": "In ωB97M-V at 300 °C the fastest is SiF2 → SiF + F, which has only a ceiling. It's for single molecules, with no oligomer counted.", "ωB97M-V": -48.6, "PBE0-D3(BJ)": -46.3, "r²SCAN-D4": -47.4, "ωB97M(2)": -48.2, "CCSD(T)": -48.0}, {"member": "SiF2(CH3)2", "note": "In ωB97M-V at 300 °C the fastest is SiF2(CH3)2 → SiF2CH3 + CH3, which has only a ceiling. It's for single molecules, with no oligomer counted. Its own record has doubts.", "ωB97M-V": -18.9, "PBE0-D3(BJ)": -17.2, "r²SCAN-D4": -15.8, "ωB97M(2)": -18.9, "CCSD(T)": -18.4}, {"member": "SiF2I2", "note": "In ωB97M-V at 300 °C the fastest is SiF2I2 → SiF2I + I, which has only a ceiling. It's for single molecules, with no oligomer counted. Its own record has doubts.", "ωB97M-V": -12.1, "PBE0-D3(BJ)": -12.0, "r²SCAN-D4": -11.5, "ωB97M(2)": -12.9, "CCSD(T)": -12.7}, {"member": "SiF3CH3", "note": "In ωB97M-V at 300 °C the fastest is SiF3CH3 → CH3 + SiF3, which has only a ceiling. It's for single molecules, with no oligomer counted.", "ωB97M-V": -21.1, "PBE0-D3(BJ)": -19.2, "r²SCAN-D4": -17.8, "ωB97M(2)": -20.7, "CCSD(T)": -20.3}, {"member": "SiF3I", "note": "In ωB97M-V at 300 °C the fastest is SiF3I → SiF3 + I, which has only a ceiling. It's for single molecules, with no oligomer counted.", "ωB97M-V": -14.4, "PBE0-D3(BJ)": -14.0, "r²SCAN-D4": -13.6, "ωB97M(2)": -14.7, "CCSD(T)": -14.6}, {"member": "SiF3N(CH3)2", "note": "In ωB97M-V at 300 °C the fastest is SiF3N(CH3)2 → SiF3NCH3 + CH3, which has only a ceiling. It's for single molecules, with no oligomer counted.", "ωB97M-V": -14.4, "PBE0-D3(BJ)": -13.5, "r²SCAN-D4": -11.0, "ωB97M(2)": -15.0, "CCSD(T)": -14.4}, {"member": "SiF4", "note": "In ωB97M-V at 300 °C the fastest is SiF4 → SiF3 + F, which has only a ceiling. It's for single molecules, with no oligomer counted.", "ωB97M-V": -44.6, "PBE0-D3(BJ)": -42.3, "r²SCAN-D4": -43.1, "ωB97M(2)": -44.1, "CCSD(T)": -45.1}, {"member": "SiFI3", "note": "In ωB97M-V at 300 °C the fastest is SiFI3 → SiFI2 + I, which has only a ceiling. It's for single molecules, with no oligomer counted. Its own record has doubts.", "ωB97M-V": -10.3, "PBE0-D3(BJ)": -10.2, "r²SCAN-D4": -9.5, "ωB97M(2)": -11.2, "CCSD(T)": -10.9}, {"member": "SiH(CH3)3", "note": "In ωB97M-V at 300 °C the fastest is SiH(CH3)3 → Si(CH3)2 + CH4, which has the rate of its saddle. It's for single molecules, with no oligomer counted.", "ωB97M-V": -15.3, "PBE0-D3(BJ)": -14.0, "r²SCAN-D4": -13.0, "ωB97M(2)": -15.7, "CCSD(T)": -14.9}, {"member": "SiH2(CH3)2", "note": "In ωB97M-V at 300 °C the fastest is SiH2(CH3)2 → Si(CH3)2 + H2, which has the rate of its saddle. It's for single molecules, with no oligomer counted. Its own record has doubts.", "ωB97M-V": -11.6, "PBE0-D3(BJ)": -10.6, "r²SCAN-D4": -10.4, "ωB97M(2)": -12.3, "CCSD(T)": -11.8}, {"member": "SiH2Br2", "note": "In ωB97M-V at 300 °C the fastest is SiH2Br2 → SiHBr + HBr, which has the rate of its saddle. It's for single molecules, with no oligomer counted.", "ωB97M-V": -11.2, "PBE0-D3(BJ)": -11.2, "r²SCAN-D4": -11.5, "ωB97M(2)": -11.8, "CCSD(T)": -11.2}, {"member": "SiH2Cl2", "note": "In ωB97M-V at 300 °C the fastest is SiH2Cl2 → SiHCl + HCl, which has the rate of its saddle. It's for single molecules, with no oligomer counted.", "ωB97M-V": -13.3, "PBE0-D3(BJ)": -12.1, "r²SCAN-D4": -12.7, "ωB97M(2)": -14.0, "CCSD(T)": -13.6}, {"member": "SiH2F2", "note": "In ωB97M-V at 300 °C the fastest is SiH2F2 → SiF2 + H2, which has the rate of its saddle. It's for single molecules, with no oligomer counted.", "ωB97M-V": -18.9, "PBE0-D3(BJ)": -17.8, "r²SCAN-D4": -17.4, "ωB97M(2)": -20.0, "CCSD(T)": -19.1}, {"member": "SiH2I2", "note": "In ωB97M-V at 300 °C the fastest is SiH2I2 → SiHI + HI, which has the rate of its saddle. It's for single molecules, with no oligomer counted.", "ωB97M-V": -8.7, "PBE0-D3(BJ)": -9.5, "r²SCAN-D4": -9.3, "ωB97M(2)": -9.3, "CCSD(T)": -9.0}, {"member": "SiH3Br", "note": "In ωB97M-V at 300 °C the fastest is SiH3Br → SiHBr + H2, which has the rate of its saddle. It's for single molecules, with no oligomer counted.", "ωB97M-V": -10.7, "PBE0-D3(BJ)": -9.7, "r²SCAN-D4": -9.3, "ωB97M(2)": -11.5, "CCSD(T)": -11.0}, {"member": "SiH3CH2CHCH2", "note": "In ωB97M-V at 300 °C the fastest is SiH3CH2CHCH2 → CH2CHCH2 + SiH3, which has only a ceiling. It's for single molecules, with no oligomer counted. Its own record has doubts.", "ωB97M-V": -9.8, "PBE0-D3(BJ)": -7.9, "r²SCAN-D4": -6.1, "ωB97M(2)": -10.0, "CCSD(T)": -9.2}, {"member": "SiH3CH3", "note": "In ωB97M-V at 300 °C the fastest is SiH3CH3 → SiHCH3 + H2, which has the rate of its saddle. It's for single molecules, with no oligomer counted. Its own record has doubts.", "ωB97M-V": -9.2, "PBE0-D3(BJ)": -8.2, "r²SCAN-D4": -7.9, "ωB97M(2)": -10.0, "CCSD(T)": -9.5}, {"member": "SiH3Cl", "note": "In ωB97M-V at 300 °C the fastest is SiH3Cl → SiHCl + H2, which has the rate of its saddle. It's for single molecules, with no oligomer counted.", "ωB97M-V": -11.2, "PBE0-D3(BJ)": -10.2, "r²SCAN-D4": -9.8, "ωB97M(2)": -12.1, "CCSD(T)": -11.5}, {"member": "SiH3F", "note": "In ωB97M-V at 300 °C the fastest is SiH3F → SiHF + H2, which has the rate of its saddle. It's for single molecules, with no oligomer counted.", "ωB97M-V": -12.5, "PBE0-D3(BJ)": -11.4, "r²SCAN-D4": -10.9, "ωB97M(2)": -13.4, "CCSD(T)": -12.8}, {"member": "SiH3I", "note": "In ωB97M-V at 300 °C the fastest is SiH3I → SiHI + H2, which has the rate of its saddle. It's for single molecules, with no oligomer counted.", "ωB97M-V": -9.8, "PBE0-D3(BJ)": -8.9, "r²SCAN-D4": -8.6, "ωB97M(2)": -10.6, "CCSD(T)": -10.1}, {"member": "SiH3N(C(CH3)(NCH(CH3)2))(CH(CH3)2)", "note": "In ωB97M-V at 300 °C the fastest is SiH3N(C(CH3)(NCH(CH3)2))(CH(CH3)2) → HiPr-amd + SiH2, which has only a ceiling. It's for single molecules, with no oligomer counted. Its own record has doubts.", "ωB97M-V": -5.0, "PBE0-D3(BJ)": -5.9, "r²SCAN-D4": -5.0, "ωB97M(2)": -5.5, "CCSD(T)": -5.3}, {"member": "SiH3N(C(CH3)(NCH3))(CH3)", "note": "In ωB97M-V at 300 °C the fastest is SiH3N(C(CH3)(NCH3))(CH3) → HMe-amd + SiH2, which has only a ceiling. It's for single molecules, with no oligomer counted. Its own record has doubts.", "ωB97M-V": -6.2, "PBE0-D3(BJ)": -6.5, "r²SCAN-D4": -6.1, "ωB97M(2)": -6.8, "CCSD(T)": -6.5}, {"member": "SiH3N(CH3)2", "note": "In ωB97M-V at 300 °C the fastest is SiH3N(CH3)2 → SiHN(CH3)2 + H2, which has the rate of its saddle. It's for single molecules, with no oligomer counted.", "ωB97M-V": -9.8, "PBE0-D3(BJ)": -8.7, "r²SCAN-D4": -8.3, "ωB97M(2)": -10.6, "CCSD(T)": -10.0}, {"member": "SiH3OC(CF3)(CHC(CF3)(O))", "note": "In ωB97M-V at 300 °C the fastest is SiH3OC(CF3)(CHC(CF3)(O)) → SiH2OC(CF3)(CHC(CF3)(O)) + H, which has only a ceiling. It's for single molecules, with no oligomer counted. Its own record has doubts.", "ωB97M-V": 0.3, "PBE0-D3(BJ)": 1.8, "r²SCAN-D4": 1.7, "ωB97M(2)": -0.2, "CCSD(T)": 0.2}, {"member": "SiH3OCH(CH2N(CH3)2)(CH3)", "note": "In ωB97M-V at 300 °C the fastest is SiH3OCH(CH2N(CH3)2)(CH3) → CH3N(CH2)CH3 + SiH3OCHCH3, which has only a ceiling. It's for single molecules, with no oligomer counted. Its own record has doubts.", "ωB97M-V": -8.6, "PBE0-D3(BJ)": -7.1, "r²SCAN-D4": -5.3, "ωB97M(2)": -9.1, "CCSD(T)": -9.0}, {"member": "SiH3OCH(CH3)2", "note": "In ωB97M-V at 300 °C the fastest is SiH3OCH(CH3)2 → CH3CHCH2 + SiH3OH, which has the rate of its saddle. It's for single molecules, with no oligomer counted.", "ωB97M-V": -9.3, "PBE0-D3(BJ)": -8.7, "r²SCAN-D4": -7.2, "ωB97M(2)": -9.6, "CCSD(T)": -9.9}, {"member": "SiH3OCH3", "note": "In ωB97M-V at 300 °C the fastest is SiH3OCH3 → SiHOCH3 + H2, which has the rate of its saddle. It's for single molecules, with no oligomer counted.", "ωB97M-V": -10.8, "PBE0-D3(BJ)": -9.6, "r²SCAN-D4": -9.2, "ωB97M(2)": -11.7, "CCSD(T)": -11.0}, {"member": "SiH3OH", "note": "In ωB97M-V at 300 °C the fastest is SiH3OH → SiHOH + H2, which has the rate of its saddle. It's for single molecules, with no oligomer counted.", "ωB97M-V": -11.2, "PBE0-D3(BJ)": -10.1, "r²SCAN-D4": -9.7, "ωB97M(2)": -11.9, "CCSD(T)": -11.5}, {"member": "SiH4", "note": "In ωB97M-V at 300 °C the fastest is SiH4 → SiH2 + H2, which has the rate of its saddle. It's for single molecules, with no oligomer counted. Its own record has doubts.", "ωB97M-V": -9.4, "PBE0-D3(BJ)": -10.2, "r²SCAN-D4": -10.5, "ωB97M(2)": -10.2, "CCSD(T)": -9.8}, {"member": "SiHBr3", "note": "In ωB97M-V at 300 °C the fastest is SiHBr3 → SiBr2 + HBr, which has the rate of its saddle. It's for single molecules, with no oligomer counted.", "ωB97M-V": -10.0, "PBE0-D3(BJ)": -8.2, "r²SCAN-D4": -7.5, "ωB97M(2)": -10.4, "CCSD(T)": -9.8}, {"member": "SiHCl3", "note": "In ωB97M-V at 300 °C the fastest is SiHCl3 → SiCl2 + HCl, which has the rate of its saddle. It's for single molecules, with no oligomer counted.", "ωB97M-V": -12.5, "PBE0-D3(BJ)": -11.0, "r²SCAN-D4": -10.5, "ωB97M(2)": -13.1, "CCSD(T)": -12.8}, {"member": "SiHF3", "note": "In ωB97M-V at 300 °C the fastest is SiHF3 → SiF2 + HF, which has the rate of its saddle. It's for single molecules, with no oligomer counted.", "ωB97M-V": -18.3, "PBE0-D3(BJ)": -17.9, "r²SCAN-D4": -17.9, "ωB97M(2)": -19.2, "CCSD(T)": -20.2}, {"member": "SiI(CH3)3", "note": "In ωB97M-V at 300 °C the fastest is SiI(CH3)3 → Si(CH2)(CH3)2 + HI, which has the rate of its saddle. It's for single molecules, with no oligomer counted. Its own record has doubts.", "ωB97M-V": -12.9, "PBE0-D3(BJ)": -11.7, "r²SCAN-D4": -11.0, "ωB97M(2)": -13.2, "CCSD(T)": -12.8}, {"member": "SiI2", "note": "In ωB97M-V at 300 °C the fastest is SiI2 → SiI + I, which has only a ceiling. It's for single molecules, with no oligomer counted.", "ωB97M-V": -14.3, "PBE0-D3(BJ)": -14.9, "r²SCAN-D4": -14.7, "ωB97M(2)": -15.0, "CCSD(T)": -14.4}, {"member": "SiI2(CH3)2", "note": "In ωB97M-V at 300 °C the fastest is SiI2(CH3)2 → SiI(CH3)2 + I, which has only a ceiling. It's for single molecules, with no oligomer counted. Its own record has doubts.", "ωB97M-V": -11.4, "PBE0-D3(BJ)": -11.1, "r²SCAN-D4": -10.3, "ωB97M(2)": -12.2, "CCSD(T)": -11.7}, {"member": "SiI3CH2CHCH2", "note": "In ωB97M-V at 300 °C the fastest is SiI3CH2CHCH2 → CH2CHCH2 + SiI3, which has only a ceiling. It's for single molecules, with no oligomer counted. Its own record has doubts.", "ωB97M-V": -7.5, "PBE0-D3(BJ)": -5.4, "r²SCAN-D4": -3.3, "ωB97M(2)": -8.1, "CCSD(T)": -7.5}, {"member": "SiI3CH3", "note": "In ωB97M-V at 300 °C the fastest is SiI3CH3 → SiI2CH3 + I, which has only a ceiling. It's for single molecules, with no oligomer counted.", "ωB97M-V": -8.8, "PBE0-D3(BJ)": -8.7, "r²SCAN-D4": -7.8, "ωB97M(2)": -9.8, "CCSD(T)": -9.3}, {"member": "SiI3N(C(CH3)(NCH(CH3)2))(CH(CH3)2)", "note": "In ωB97M-V at 300 °C the fastest is SiI3N(C(CH3)(NCH(CH3)2))(CH(CH3)2) → SiI2N(C(CH3)(NCH(CH3)2))(CH(CH3)2) + I, which has only a ceiling. It's for single molecules, with no oligomer counted. Its own record has doubts.", "ωB97M-V": -4.6, "PBE0-D3(BJ)": -4.8, "r²SCAN-D4": -3.5, "ωB97M(2)": -6.0}, {"member": "SiI3N(C(CH3)(NCH3))(CH3)", "note": "In ωB97M-V at 300 °C the fastest is SiI3N(C(CH3)(NCH3))(CH3) → SiI2N(C(CH3)(NCH3))(CH3) + I, which has only a ceiling. It's for single molecules, with no oligomer counted. Its own record has doubts.", "ωB97M-V": -6.2, "PBE0-D3(BJ)": -6.4, "r²SCAN-D4": -5.2, "ωB97M(2)": -7.4, "CCSD(T)": -7.2}, {"member": "SiI3N(CH3)2", "note": "In ωB97M-V at 300 °C the fastest is SiI3N(CH3)2 → SiI2N(CH3)2 + I, which has only a ceiling. It's for single molecules, with no oligomer counted. Its own record has doubts.", "ωB97M-V": -8.0, "PBE0-D3(BJ)": -7.9, "r²SCAN-D4": -6.8, "ωB97M(2)": -9.1, "CCSD(T)": -8.7}, {"member": "SiI3OC(CH3)(CHC(CH3)(O))", "note": "In ωB97M-V at 300 °C the fastest is SiI3OC(CH3)(CHC(CH3)(O)) → SiI2OC(CH3)(CHC(CH3)(O)) + I, which has only a ceiling. It's for single molecules, with no oligomer counted. Its own record has doubts.", "ωB97M-V": 4.8, "PBE0-D3(BJ)": 4.0, "r²SCAN-D4": 4.8, "ωB97M(2)": 3.6, "CCSD(T)": 4.8}, {"member": "SiI3OCH(CH2N(CH3)2)(CH3)", "note": "In ωB97M-V at 300 °C the fastest is SiI3OCH(CH2N(CH3)2)(CH3) → SiI2OCH(CH2N(CH3)2)(CH3) + I, which has only a ceiling. It's for single molecules, with no oligomer counted. Its own record has doubts.", "ωB97M-V": -5.5, "PBE0-D3(BJ)": -5.2, "r²SCAN-D4": -3.8, "ωB97M(2)": -6.1, "CCSD(T)": -6.2}, {"member": "SiI3OCH(CH3)2", "note": "In ωB97M-V at 300 °C the fastest is SiI3OCH(CH3)2 → CH3CHCH2 + SiI3OH, which has the rate of its saddle. It's for single molecules, with no oligomer counted.", "ωB97M-V": -5.8, "PBE0-D3(BJ)": -5.4, "r²SCAN-D4": -3.9, "ωB97M(2)": -6.0, "CCSD(T)": -6.6}, {"member": "SiI3OCH3", "note": "In ωB97M-V at 300 °C the fastest is SiI3OCH3 → SiI2OCH3 + I, which has only a ceiling. It's for single molecules, with no oligomer counted. Its own record has doubts.", "ωB97M-V": -8.9, "PBE0-D3(BJ)": -8.7, "r²SCAN-D4": -7.9, "ωB97M(2)": -9.9, "CCSD(T)": -9.5}, {"member": "SiI3OH", "note": "In ωB97M-V at 300 °C the fastest is SiI3OH → SiI2O + HI, which has the rate of its saddle. It's for single molecules, with no oligomer counted.", "ωB97M-V": -7.9, "PBE0-D3(BJ)": -7.7, "r²SCAN-D4": -6.5, "ωB97M(2)": -7.6, "CCSD(T)": -7.5}, {"member": "SiI4", "note": "In ωB97M-V at 300 °C the fastest is SiI4 → SiI3 + I, which has only a ceiling. It's for single molecules, with no oligomer counted.", "ωB97M-V": -8.5, "PBE0-D3(BJ)": -8.4, "r²SCAN-D4": -7.5, "ωB97M(2)": -9.4, "CCSD(T)": -9.0}, {"member": "SiO", "note": "In ωB97M-V at 300 °C the fastest is SiO → O + Si, which has only a ceiling. It's for single molecules, with no oligomer counted.", "ωB97M-V": -65.5, "PBE0-D3(BJ)": -61.9, "r²SCAN-D4": -63.7, "ωB97M(2)": -65.3, "CCSD(T)": -63.8}, {"member": "[CH3][N]1[SiH]2[N]([CH3])[C]12[CH3]", "note": "In ωB97M-V at 300 °C the fastest is [CH3][N]1[SiH]2[N]([CH3])[C]12[CH3] → [CH3][N]1[SiH]2[N][C]12[CH3] + CH3, which has only a ceiling. It's for single molecules, with no oligomer counted. Its own record has doubts.", "ωB97M-V": -7.6, "PBE0-D3(BJ)": -6.5, "r²SCAN-D4": -4.0, "ωB97M(2)": -7.4, "CCSD(T)": -6.5}, {"member": "cyclo[C(CH2CH3)(SiCl3)CHCHCHCH]", "note": "In ωB97M-V at 300 °C the fastest is cyclo[C(CH2CH3)(SiCl3)CHCHCHCH] → cyclo[C(SiCl3)CHCHCHCH] + C2H5, which has only a ceiling. It's for single molecules, with no oligomer counted. Its own record has doubts.", "ωB97M-V": -6.0, "PBE0-D3(BJ)": -4.7, "r²SCAN-D4": -2.4, "ωB97M(2)": -6.8, "CCSD(T)": -6.2}, {"member": "cyclo[C(CH2CH3)(SiH3)CHCHCHCH]", "note": "In ωB97M-V at 300 °C the fastest is cyclo[C(CH2CH3)(SiH3)CHCHCHCH] → cyclo[C(SiH3)CHCHCHCH] + C2H5, which has only a ceiling. It's for single molecules, with no oligomer counted. Its own record has doubts.", "ωB97M-V": -5.9, "PBE0-D3(BJ)": -4.7, "r²SCAN-D4": -2.7, "ωB97M(2)": -6.6, "CCSD(T)": -6.0}, {"member": "cyclo[C(CH2CH3)(SiI3)CHCHCHCH]", "note": "In ωB97M-V at 300 °C the fastest is cyclo[C(CH2CH3)(SiI3)CHCHCHCH] → EtCp + SiI3, which has only a ceiling. It's for single molecules, with no oligomer counted. Its own record has doubts.", "ωB97M-V": -4.0, "PBE0-D3(BJ)": -2.1, "r²SCAN-D4": 0.0, "ωB97M(2)": -5.0, "CCSD(T)": -4.8}, {"member": "cyclo[C(CH3)(SiCl3)CHCHCHCH]", "note": "In ωB97M-V at 300 °C the fastest is cyclo[C(CH3)(SiCl3)CHCHCHCH] → MeCp + SiCl3, which has only a ceiling. It's for single molecules, with no oligomer counted. Its own record has doubts.", "ωB97M-V": -7.0, "PBE0-D3(BJ)": -5.0, "r²SCAN-D4": -3.4, "ωB97M(2)": -7.7, "CCSD(T)": -7.3}, {"member": "cyclo[C(CH3)(SiH3)CHCHCHCH]", "note": "In ωB97M-V at 300 °C the fastest is cyclo[C(CH3)(SiH3)CHCHCHCH] → MeCp + SiH3, which has only a ceiling. It's for single molecules, with no oligomer counted. Its own record has doubts.", "ωB97M-V": -6.1, "PBE0-D3(BJ)": -4.6, "r²SCAN-D4": -3.1, "ωB97M(2)": -6.6, "CCSD(T)": -6.1}, {"member": "cyclo[C(CH3)(SiI3)CHCHCHCH]", "note": "In ωB97M-V at 300 °C the fastest is cyclo[C(CH3)(SiI3)CHCHCHCH] → MeCp + SiI3, which has only a ceiling. It's for single molecules, with no oligomer counted. Its own record has doubts.", "ωB97M-V": -3.7, "PBE0-D3(BJ)": -1.9, "r²SCAN-D4": 0.2, "ωB97M(2)": -4.7, "CCSD(T)": -4.5}, {"member": "cyclo[CH(SiCl3)CHCHCHCH]", "note": "In ωB97M-V at 300 °C the fastest is cyclo[CH(SiCl3)CHCHCHCH] → Cp + SiCl3, which has only a ceiling. It's for single molecules, with no oligomer counted. Its own record has doubts.", "ωB97M-V": -9.2, "PBE0-D3(BJ)": -7.5, "r²SCAN-D4": -6.0, "ωB97M(2)": -9.7, "CCSD(T)": -9.3}, {"member": "cyclo[CH(SiH3)CHCHCHCH]", "note": "In ωB97M-V at 300 °C the fastest is cyclo[CH(SiH3)CHCHCHCH] → Cp + SiH3, which has only a ceiling. It's for single molecules, with no oligomer counted. Its own record has doubts.", "ωB97M-V": -8.4, "PBE0-D3(BJ)": -7.1, "r²SCAN-D4": -5.8, "ωB97M(2)": -8.8, "CCSD(T)": -8.1}, {"member": "cyclo[CH(SiI3)CHCHCHCH]", "note": "In ωB97M-V at 300 °C the fastest is cyclo[CH(SiI3)CHCHCHCH] → Cp + SiI3, which has only a ceiling. It's for single molecules, with no oligomer counted. Its own record has doubts.", "ωB97M-V": -5.8, "PBE0-D3(BJ)": -4.2, "r²SCAN-D4": -2.4, "ωB97M(2)": -6.6, "CCSD(T)": -6.3}, {"member": "vtms", "note": "In ωB97M-V at 300 °C the fastest is vtms → Si(CH3)2(CHCH2) + CH3, which has only a ceiling. It's for single molecules, with no oligomer counted. Its own record has doubts.", "ωB97M-V": -16.4, "PBE0-D3(BJ)": -14.1, "r²SCAN-D4": -12.5, "ωB97M(2)": -16.3, "CCSD(T)": -15.4}], "agreement": {"margin": 0.5, "all methods": {"on_each_member's_sign": {"agree": 98, "disagree": 0, "too_close_to_tell": 3}, "on_each_pair's_order": {"agree": 4334, "disagree": 204, "too_close_to_tell": 512}}, "PBE0-D3(BJ) against ωB97M-V": {"on_each_member's_sign": {"agree": 100, "disagree": 0, "too_close_to_tell": 1}, "on_each_pair's_order": {"agree": 4549, "disagree": 54, "too_close_to_tell": 447}, "mean_difference": 0.856, "mean_absolute_difference_as_percent_of_the_mean_size": 8.1, "mean_absolute_difference_in_changes_between_members_as_percent_of_their_mean_size": 11.4}, "r²SCAN-D4 against ωB97M-V": {"on_each_member's_sign": {"agree": 98, "disagree": 0, "too_close_to_tell": 3}, "on_each_pair's_order": {"agree": 4421, "disagree": 164, "too_close_to_tell": 465}, "mean_difference": 1.77, "mean_absolute_difference_as_percent_of_the_mean_size": 14.9, "mean_absolute_difference_in_changes_between_members_as_percent_of_their_mean_size": 17.2}, "ωB97M(2) against ωB97M-V": {"on_each_member's_sign": {"agree": 100, "disagree": 0, "too_close_to_tell": 1}, "on_each_pair's_order": {"agree": 4682, "disagree": 0, "too_close_to_tell": 368}, "mean_difference": -0.477, "mean_absolute_difference_as_percent_of_the_mean_size": 4.5, "mean_absolute_difference_in_changes_between_members_as_percent_of_their_mean_size": 5.7}, "CCSD(T) against ωB97M-V": {"on_each_member's_sign": {"agree": 97, "disagree": 0, "too_close_to_tell": 1}, "on_each_pair's_order": {"agree": 4383, "disagree": 7, "too_close_to_tell": 363}, "mean_difference": -0.116, "mean_absolute_difference_as_percent_of_the_mean_size": 3.4, "mean_absolute_difference_in_changes_between_members_as_percent_of_their_mean_size": 6.8}}}]}